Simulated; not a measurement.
{"formula": "Tl2Co3F8", "space_group": "C2/m", "property": "effective masses", "method": {"name": "r²SCAN+U+rVV10 without spin–orbit coupling or phonons, as the bare bands' conductivity masses, averaged over each edge's carriers at 300 K", "program": "The DFT code and BoltzTraP2 26.3.1"}, "notes": ["The layers lie in the bc plane.", "A carrier's mass is the harmonic mean over directions.", "The distance to the next band is the least at one k-point, among the states within 0.1 eV of the edge.", "A density-of-states mass is that of one band with both spins which would hold as many carriers.", "Spin–orbit coupling on its heavy atoms can change the masses markedly.", "The moments are held in their order, which a real crystal may have lost at 300 K. Another order, even of nearly the same energy, can halve or double a heavy mass.", "These masses can depend strongly on the U, and with the same U two codes differed by a quarter in one of our tests. Real carriers in such a crystal may hop as small polarons, which are left out.", "Coordinates of k are in the reciprocal axes of the conventional cell.", "The remaining notes are on the crystal's structure and ground state.", "In our tests on five chlorides and bromides, the gap in r²SCAN with a U was up to 1.5 eV too narrow. We have tested no fluoride, whose gap may be several eV too narrow.", "With spin–orbit coupling a gap in r²SCAN+U+rVV10 is usually too narrow, so it needn't be nearer the real one than the gap without.", "r²SCAN+U+rVV10 can choose the wrong magnetic order, or give one to a crystal that really has none."], "caution": "Some of these results are doubtful; see the notes after them.", "structure": {"cell": {"a": 13.104, "b": 6.248, "c": 5.404, "beta": 108.46}, "sites": [["Tl", "4i", 0.2851, 0, 0.8302], ["Co", "2a", 0, 0, 0], ["Co", "4h", 0, 0.2548, 0.5], ["F", "4i", 0.0833, 0, 0.4005], ["F", "4i", 0.4057, 0, 0.5446], ["F", "8j", 0.0831, 0.2294, 0.884]], "relaxed_in": "r²SCAN+U+rVV10 (U = 2.3 eV on Co)", "starting_structure": "a calculated one from the Alexandria database"}, "values": {"electron_mass_mₑ": 1.3, "electron_masses_by_direction_mₑ": {"at 3° from c": 0.83, "along b": 1.0, "at 3° from the normal to the bc plane": 4.8}, "electron_mass_within_layers_mₑ": 0.92, "electron_density_of_states_mass_mₑ": 2.2, "effective_density_of_conduction_states_at_300_K_per_cm3": 8e+19, "conduction_bottom_at": "near k = (0.39, 0.42, −0.54)", "distance_to_the_next_conduction_band_of_its_spin_eV": 0.03, "distance_to_the_conduction_bottom_of_the_other_spin_eV": 0.15, "hole_mass_mₑ": 3.6, "hole_masses_by_direction_mₑ": {"at 5° from a": 2.0, "along b": 5.9, "at 5° from the normal to the ab plane": 6.2}, "hole_mass_within_layers_mₑ": 5.2, "hole_density_of_states_mass_mₑ": 2.6, "effective_density_of_valence_states_at_300_K_per_cm3": 1.1e+20, "valence_top_at": "zone-boundary point k = (1, 0, −0.5)", "distance_to_the_next_valence_band_of_its_spin_eV": 0.16, "distance_to_the_valence_top_of_the_other_spin_eV": 0.65}, "ground_state": {"method": "r²SCAN+U+rVV10", "program": "dft", "energy_above_hull_meV_per_atom": 62, "magnetic_order": "ferromagnetic", "kind_of_order_is_decided_in_this_method": false}, "notes_on_the_results": {"notes": ["The remaining notes are on the crystal's structure and ground state.", "The magnetic order is undecided, since the lowest states are too close to rank with confidence.", "The gap depends on the order: in r²SCAN+U+rVV10 and on the same k-points, another state, with opposed spins and no net moment, has a gap that is 0.15 eV wider."], "on_the_method": {"known_error": "We have no test on magnets or on bands as narrow as its holes', whose masses depend strongly on the functional and the U, and whose real carriers often hop as small polarons."}}, "run_times": {"this_property": ["r²SCAN+U+rVV10 single point with band energies, 6 runs (13 atoms, 192 k-points, spin-polarised): from 14 s (bands at 1 k-point) to 58 s (bands at 249 k-points) on 16 vCPUs, summing to 3.3 min.", "BoltzTraP2, band interpolation and Boltzmann transport (13 atoms, 12 bands, 570 irreducible k-points): 13 s on 4 vCPUs (AMD EPYC).", "Together these used 53 vCPU-minutes."]}}